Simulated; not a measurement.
{"subject": "Diffusion of one B adatom on Pd(100)", "series": ["Adatoms on Pd(100), in which the adatom changes", "B adatoms on metals' fcc (100) faces, in which the substrate's metal changes"], "substrate": "The cell has Pd₈₀ and one adatom, in 10.96 × 10.96 Å at 90°, and is 23.2 Å high. It was cut from the fcc crystal (a = 3.875 Å in PBEsol), with close-packed rows along x, and its lowest 32 atoms are held. The clean slab was relaxed in each semilocal method, also from one random shake, which found nothing lower by over 0.02 eV. No other reconstruction was tried, whatever the real face does.", "method": {"PBEsol": "Plane-wave PAW in the DFT code, with a cutoff of 420 eV (the middle of a smooth one), 3 × 3 k-points centred on Γ, Gaussian smearing of 0.15 eV extrapolated to zero, and a dipole correction. Sites and saddles were run without spin, unless a test of each found a lower magnetic state. Each site and saddle is converged to 0.03 eV/Å on DFT's own forces, and each saddle's DFT curvature along its path is negative or nearly zero, unless a doubt says otherwise. Forces had an SCF tolerance of 1e-6 eV an atom, which is looser than the default. Each energy had the default, and the program's search for lower electronic states. In a magnetic slab that search keeps the order of the slab's moments.", "r²SCAN+rVV10": "Converged in the same way at its own lattice constant (+0.4%), with a cutoff of 450 eV. Its points began at PBEsol's, and it had no search of its own for other sites or paths.", "RPBE": "Converged in the same way at its own lattice constant (+2.7%), with a cutoff of 420 eV. Its points began at PBEsol's, and it had no search of its own for other sites or paths.", "search": "The learned potential PET-MAD-S v1.6.0 and then PET-OMAD-S v1.0.0, corrected to this case's 9 PBEsol points, proposed the structures. From 5 unlike places it found 1 site and traced 1 path between sites. Exchange with the surface's atoms isn't covered. Every energy here is DFT's, but which sites a saddle joins, and the stability of each point in other directions, rest on that corrected potential.", "left_out": "The energies have no zero-point or thermal part, and no spin–orbit coupling. The cell is neutral, and the surface has no defects but those named."}, "known_errors": ["Against 87 measured barriers on flat faces, mostly of metals, r²SCAN+rVV10's median error is 26% (0.08 eV), more often too high than too low, which misses our mark of 20%. Between cases that share an adatom or a substrate and differ by over 0.1 eV, it has the right order in 169 of 186 pairs, with a mean error of 47% of the mean difference. The measurements have errors too, and those of different laboratories sometimes differ severalfold. On the 67 that all three have, the median errors are 25% in r²SCAN+rVV10, 26% in PBEsol and 19% in RPBE.", "Against 26 measured adsorption energies of metal atoms, nearly all on metals, r²SCAN+rVV10's median error is 26% (0.53 eV; always guessing the measured median gives 15%), and it binds too strongly in 21. That misses our mark of 10%.", "A harder search from other starts, begun on another potential, was made for 24 random cases of this sort. It changed none of 31 barriers by over 0.03 eV, and 2 more had a value in only one of the searches. Rearranged structures are only met by chance, and it met one over 0.1 eV below the usual search's lowest in 1 of those cases. In one its lowest site was 1.6 eV (20%) higher.", "In 15 random cases on flat metals, two more layers with a finer k-mesh and more vacuum changed barriers by a mean of 0.01 eV (2% of their mean size) and at most 0.03 eV, and adsorption energies by a mean of 0.04 eV (1% or less of their mean size) and at most 0.14 eV. In 1 case the larger cell gave no barrier. In one more the two cells' lowest sites were unlike structures, 2.8 eV apart.", "In 11 random cases on flat metals, a wider cell changed barriers by a mean of 0.01 eV (3% of their mean size) and at most 0.07 eV, and adsorption energies by a mean of 0.04 eV (1% of their mean size) and at most 0.11 eV. In one more the two cells' lowest sites were unlike structures, 1.1 eV apart."], "meanings": "An adsorption energy is from the clean slab and the free atom, and is negative where the atom binds. A barrier for hopping is the highest saddle on the lowest route that was found from the adatom's lowest site to a copy of it, less that site's energy. A structure counts as rearranged, and not as a site, if an atom of the slab has left its place, or if the adatom lies over 2 Å below where it would touch the slab from above (by covalent radii).", "doubts": ["Some of these results are doubtful; see the notes after them."], "energies_eV": {"barrier for hopping, in the easiest direction": {"PBEsol": 0.981, "r²SCAN+rVV10": 0.913, "RPBE": 0.773}, "adsorption energy": {"PBEsol": -8.39, "r²SCAN+rVV10": -7.902, "RPBE": -7.375}}, "agreement_between_methods": ["The barrier for hopping spans 0.208 eV among these 3 methods, or 23% of their mean size.", "The adsorption energy spans 1.015 eV among these 3 methods, or 13% of their mean size.", "They agree on the sign of each energy that more than one of them gives."], "rates_per_second": {"about": "At 25, 100, 250 and 400 °C, for crossing one copy of that saddle from the site that its barrier counts from, by transition-state theory with no tunnelling or recrossing. Every method takes PBEsol's prefactors, which treat the adatom alone, on a held slab, as a quantum harmonic oscillator. The prefactors haven't been checked against measurements, and an error of 0.1 eV in a barrier changes a rate 49-fold at 25 °C and 5.6-fold at 400 °C.", "hopping, in the easiest direction": {"prefactor": "1.7e13, 1.6e13, 1.6e13, 1.6e13 (from vibrations of 10.9, 17.3 and 17.3 THz at the site, and 9.2 and 23.1 THz across the saddle)", "PBEsol": "4.5e-4, 9.3e-1, 5.6e3, 7.1e5", "r²SCAN+rVV10": "6.4e-3, 7.7e0, 2.5e4, 2.3e6", "RPBE": "1.5e0, 6.0e2, 5.7e5, 2.6e7", "fastest_over_slowest": "3.3e3, 6.4e2, 1.0e2, 36"}}, "routes_in_PBEsol": {"barrier for hopping, in the easiest direction": "Routes of this height span the whole plane. On the corrected potential one of them has 1 move, of 2.7 Å, and advances by (0.0, -2.7) Å."}, "sites_and_saddles_in_PBEsol": {"lowest site": {"place": "a fourfold hollow", "nearest_neighbours_A": "4 Pd at 2.02, 1 Pd at 2.10", "height_over_the_clean_slab's_outermost_atom_A": 0.21, "most_displaced_atom_of_the_slab": "Pd, by 0.14 Å", "adatom's_Bader_charge_e": 0.45, "adatom's_Hirshfeld_moment_muB": 0.0, "change_in_the_work_function_eV": 0.05, "atoms_around_the_adatom_A": "B 0.00 0.00 0.00; Pd -1.43 -1.43 -0.09; Pd -1.43 1.43 -0.09; Pd 1.43 -1.43 -0.09; Pd 1.43 1.43 -0.09; Pd 0.00 0.00 -2.10; Pd -2.74 0.00 -2.09; Pd 0.00 -2.74 -2.09; Pd 0.00 2.74 -2.09; Pd 2.74 0.00 -2.09"}, "saddle of the hop": {"energy_over_the_lowest_site_eV": 0.981, "place": "beneath the surface", "nearest_neighbours_A": "1 Pd at 1.91, 1 Pd at 1.96, 2 Pd at 2.14", "height_over_the_clean_slab's_outermost_atom_A": -0.56, "most_displaced_atom_of_the_slab": "Pd, by 0.98 Å, with its neighbours 1 B at 1.91, 2 Pd at 2.61, 1 Pd at 2.85 Å", "adatom's_Bader_charge_e": 0.55, "adatom's_Hirshfeld_moment_muB": 0.0, "change_in_the_work_function_eV": -0.07, "adatom's_rough_share_of_the_motion_along_the_path": 0.8, "atoms_around_the_adatom_A": "B 0.00 0.00 0.00; Pd 1.01 -1.01 1.27; Pd -0.91 0.91 -1.48; Pd 0.47 1.98 0.66; Pd -1.98 -0.47 0.66; Pd 1.85 0.71 -1.23; Pd -0.71 -1.85 -1.23; Pd 1.96 -1.96 -1.25; Pd -2.27 2.27 0.57; Pd 0.56 -0.56 -3.27; Pd 0.56 -3.50 0.63; Pd 3.50 -0.57 0.63; Pd -0.86 3.58 -1.34; Pd -3.58 0.86 -1.34; Pd 3.27 2.17 0.59; Pd -2.18 -3.27 0.59; Pd 0.54 2.20 -3.29; Pd -2.20 -0.54 -3.29; Pd 1.87 3.48 -1.31; Pd -3.49 -1.87 -1.31"}}, "clean_surface": {"work_function_eV": {"PBEsol": 5.24, "r²SCAN+rVV10": 5.14, "RPBE": 4.89}, "top_layer's_d_band_centre_from_the_Fermi_level_eV": {"PBEsol": {"Pd": -1.73}}, "largest_Hirshfeld_moment_of_an_atom_muB": {"PBEsol": 0.0, "r²SCAN+rVV10": 0.47, "RPBE": 0.32}}, "free_atom": {"moment_muB": {"PBEsol": 1.0, "r²SCAN+rVV10": 1.0, "RPBE": 1.0}}, "notes_on_the_results": {"doubts": ["The saddle of the hop lies beneath the surface.", "For the lowest site and saddle of the hop, the program warned in RPBE that it couldn't confirm the electronic state as the lowest.", "The clean slab is magnetic in r²SCAN+rVV10 (up to 0.47 μB on an atom) and RPBE (up to 0.32 μB on an atom), but not in PBEsol. That magnetism may be an error of the functional, which its values then carry."]}, "run_times": ["r²SCAN+rVV10 relaxation of a bulk metal in the DFT code (1 atoms): 9 s on 8 vCPUs (AMD EPYC).", "r²SCAN+rVV10 relaxation of a clean slab (80 atoms): 1,175 s on 16 vCPUs (AMD EPYC).", "PBEsol relaxation of a bulk metal in the DFT code (1 atoms): 7 s on 8 vCPUs (AMD EPYC).", "PBEsol relaxation of a clean slab, 2 runs (80 atoms): 53 to 284 s each on 16 vCPUs (AMD EPYC).", "search for sites and paths on the learned potential PET-MAD-S v1.6.0 (81 atoms): 149 s on 8 vCPUs (AMD EPYC).", "PBEsol single points that steer the search in the DFT code, 3 runs (81 atoms): 10 to 15 s each on one H100.", "search for sites and paths on the learned potential PET-OMAD-S v1.0.0, corrected to the DFT points so far, 3 runs (81 atoms): 109 to 138 s each on 8 vCPUs (Intel Xeon).", "PBEsol points that settle a minimum, and its search for lower states, in the DFT code (81 atoms): 32 s on one H100.", "PBEsol points that settle a saddle, and its search for lower states, in the DFT code (81 atoms): 31 s on one H100.", "PBEsol single point of a clean slab, with the search for lower states, in the DFT code (80 atoms): 264 s on 16 vCPUs (AMD EPYC).", "PBEsol states of a free atom in the DFT code (1 atoms): 43 s on 8 vCPUs (AMD EPYC).", "PBEsol single points for the adatom's vibrations in the DFT code, 2 runs (81 atoms): 20 to 23 s each on one H100.", "r²SCAN+rVV10 single point of a clean slab, with the search for lower states, in the DFT code (80 atoms): 378 s on 16 vCPUs (AMD EPYC).", "r²SCAN+rVV10 states of a free atom in the DFT code (1 atoms): 117 s on 8 vCPUs (AMD EPYC).", "r²SCAN+rVV10 points that settle a minimum, and its search for lower states, in the DFT code (81 atoms): 42 s on one H100.", "r²SCAN+rVV10 points that settle a saddle, and its search for lower states, in the DFT code (81 atoms): 59 s on one H100.", "RPBE relaxation of a bulk metal in the DFT code (1 atoms): 12 s on 8 vCPUs (AMD EPYC).", "RPBE relaxation of a clean slab, 2 runs (80 atoms): 61 to 484 s each on 16 vCPUs (AMD EPYC).", "RPBE single point of a clean slab, with the search for lower states, in the DFT code (80 atoms): 442 s on 16 vCPUs (AMD EPYC).", "RPBE states of a free atom in the DFT code (1 atoms): 189 s on 8 vCPUs (Intel Xeon).", "RPBE points that settle a minimum, and its search for lower states, in the DFT code (81 atoms): 51 s on one H100.", "RPBE points that settle a saddle, and its search for lower states, in the DFT code (81 atoms): 55 s on one H100."]}